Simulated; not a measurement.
{"film": "amorphous Ga₂O₃", "defect": "one H in an oxygen vacancy", "method": "Plane-wave PAW DFT in VASP 6.6.1, with the potentials In_d, Ga_d_GW, Zn, O and H, at 450 eV, in a periodic amorphous cell of about 72 metal atoms, made self-consistent at the one k-point (¼, ¼, ¼). Each run begins with a rough one in PBEsol, which in a charged cell gives a BRMIX warning, as it starts from neutral atoms. Every run is a single point at a structure that r²SCAN relaxed in our DFT code, in a cell that a learned potential had quenched. A defect's structure is a minimum from a search about one site. It needn't be the lowest there, nor its charge the stable one. The cell has one defect for about 100 O, and a uniform background cancels any charge. Its O are matched to the perfect film's by the least movement, which also names any vacant site, and a distance from the defect is from the nearest of that site and its H. r²SCAN and LAK are meta-GGAs, and HSE06 is a screened hybrid. A quadrupole coupling, as NMR sees it, is C_Q = eQV_zz/h, where V_zz is the largest principal value in size of the electric field gradient at the nucleus, with the atoms at rest and no spin. η is that tensor's asymmetry, from 0 to 1, and near 1 the sign of C_Q means little. Q is 2.85783 for ²H, −25.58 for ¹⁷O, 772 for ¹¹⁵In, 107 for ⁷¹Ga and 122 for ⁶⁷Zn, in mb (Pyykkö, Mol. Phys. 116, 1328, 2018), the last good to 8%. The cores are frozen, so their polarisation is left out. The atoms described are any H, any hydroxyl's O, the nearest metal to any H on metal and, where electrons are trapped, the nearby metal or pair of metals whose spheres gain most s electrons in r²SCAN. Beside an H, those must also match the metals that hold the electrons in our DFT code. If that leaves no O or no metal, the most changed one is added, which is that within 4 Å whose 1s level the defect moves most, up or down. In, Ga and Zn count as bonded to O within 2.65, 2.35 and 2.5 Å, and to H within 2.45, 2.2 and 2.25, and H to O within 1.3.", "film's_making": "The film is modelled by 8 cubic, periodic and stoichiometric cells of 180 atoms, with no surface and no hydrogen of their own. A learned potential cooled each from a melt, at 10 K/ps from 1,900 to 700 K, at no pressure. r²SCAN relaxed the cells to zero pressure, though a cube keeps a shear stress of about 1 GPa, and aged them: it put a vacancy (neutral, and +2) or a proton at each O, or a hydride beside each metal atom, relaxed, undid that and relaxed again, and kept any form that was over 0.04 eV lower with no O–O or metal–metal bond. A wider search can still find lower ones. A sputtered or ALD film isn't made so, and its structure may differ.", "known_errors": "Against PySCF's r²SCAN with all electrons in 11 small molecules, the gradients at In, Ga and Zn were on average 10 to 12% too small with the usual potentials, and 2 to 4% with semicore ones, which free the next s and p shells. With either they were about 4% too small at O, and 3% too large at H. In four cells of amorphous InGaZnO₄, semicore potentials raised In's by 10%, Ga's by 9% and Zn's by 4%. No value here is corrected for that. In five defects' cells with the usual potentials, a cutoff of 600 eV or four k-points moved an element's in r²SCAN by under 1% on average. No larger cell was tried, and no second code has repeated a film.", "lab_check": "Against seven measured couplings of Zn, Ga and O in crystalline oxides and hydroxides, r²SCAN's median miss was 20%, which misses our bar of 15%, LAK's 20% and HSE06's 18%. r²SCAN's were 20 to 26% too small at three Ga, 43% at the one Zn, and up to 17% too large at three O. With semicore potentials, which we tried afterwards, its median miss was 18%. We found none at In or H, or in a film.", "series": "Quadrupole couplings: single H atoms in oxygen vacancies in amorphous Ga₂O₃", "cell": {"name": "cell 7, site 131", "atoms_with_no_defect": "Ga72 O108", "side_Å": 12.8, "film's_density_g/cm³": 5.26}, "charge": "−1", "hydrogen_is": "H on metal", "metals_about_the_vacant_site_in_the_perfect_film": "Ga3", "atoms_within_4_Å_of_the_defect_or_described_below,_by_their_numbers_in_this_cell,_xyz_in_Å": "the vacant site: 0.96 -0.38 -0.70; H 179: 0.00 0.00 0.00; Ga 19: -0.77 -1.30 -0.26; Ga 4: 2.21 -1.04 -1.57; Ga 39: 1.85 1.00 -0.33; O 159: 1.16 -2.47 -0.87; O 132: 0.68 2.11 0.68; O 80: 1.07 -0.24 2.27; O 122: -2.45 -0.63 0.44; O 158: -1.26 -0.79 -2.14; O 128: -0.41 -2.38 1.40; O 89: 2.11 -0.79 -3.45; O 77: 2.43 1.98 -1.85; O 112: 3.33 0.70 0.89; Ga 34: -1.50 0.96 -2.48; Ga 23: -0.59 -1.16 2.78; O 149: -0.34 2.31 -2.03; Ga 24: 0.59 1.58 2.70; O 163: -1.16 0.62 2.94; Ga 25: 1.19 -3.21 0.94; O 106: 2.88 -2.21 1.37; O 133: 3.86 -1.96 -1.43; Ga 37: 2.86 -0.52 2.17; O 144: -1.41 -3.04 -1.06; Ga 2: -3.47 0.88 0.02; Ga 43: 0.23 -3.87 -1.73; O 126: -3.11 1.54 -1.68; Ga 0: 0.07 3.82 0.62; Ga 9: 0.73 -0.41 -4.61; Ga 11: 1.27 2.76 -3.15", "about_this_form": ["Its H is bonded as at charge +1, and metals nearby trap the two further electrons. Except in Ga-rich films with no In, such forms nearly always lie over their site's form at +1 in HSE06, even with the Fermi level at the conduction edge."], "nuclei": [{"nucleus": "²H of atom 179", "is": "an H on metal", "neighbours_(and_how_many_O_each_metal_has)": "Ga at 1.54 Å (5 O), Ga at 2.13 Å (3 O); nearest O at 2.32 and 2.52 Å", "C_Q_MHz": {"r²SCAN": 0.089, "LAK": 0.092, "HSE06": 0.089}, "η": {"r²SCAN": 0.01, "LAK": 0.0, "HSE06": 0.01}}, {"nucleus": "¹⁷O of atom 122", "is": "the most changed O within 4 Å", "neighbours_(and_how_many_O_each_metal_has)": "Ga at 1.85 Å (5 O), Ga at 1.87 Å (4 O), Ga at 1.95 Å (5 O)", "from_the_defect_Å": 2.57, "in_the_perfect_film": "Ga at 1.90 Å (4 O), Ga at 1.91 Å (5 O), Ga at 1.92 Å (5 O)", "moved_from_there_Å": 0.19, "in_the_perfect_film_in_r²SCAN": {"C_Q_MHz": 5.57, "η": 0.22}, "C_Q_MHz": {"r²SCAN": 4.75, "LAK": 4.47, "HSE06": 4.9}, "η": {"r²SCAN": 0.58, "LAK": 0.61, "HSE06": 0.55}}, {"nucleus": "⁷¹Ga of atom 19", "is": "the nearest metal to an H on metal", "neighbours": "O at 1.95, 2.01, 2.01, 2.02 and 2.34 Å; H at 1.54 Å; nearest metal Ga at 2.94 Å", "from_the_defect_Å": 1.54, "in_the_perfect_film": "O at 1.90, 1.92, 1.93, 1.95 and 2.00 Å; nearest metal Ga at 2.94 Å", "moved_from_there_Å": 0.13, "in_the_perfect_film_in_r²SCAN": {"C_Q_MHz": 17.9, "η": 0.45}, "C_Q_MHz": {"r²SCAN": -29.5, "LAK": -29.8, "HSE06": -30.3}, "η": {"r²SCAN": 0.46, "LAK": 0.45, "HSE06": 0.45}}, {"nucleus": "⁷¹Ga of atom 4", "is": "a metal with a share of the trapped electrons", "neighbours": "O at 1.90, 1.90 and 1.91 Å; nearest metal Ga at 2.41 Å", "from_the_defect_Å": 1.65, "in_the_perfect_film": "O at 1.82, 1.83, 1.86 and 1.88 Å; nearest metal Ga at 3.11 Å", "moved_from_there_Å": 0.47, "s_electrons_gained_in_r²SCAN": 0.15, "in_the_perfect_film_in_r²SCAN": {"C_Q_MHz": 30.4, "η": 0.38}, "C_Q_MHz": {"r²SCAN": -26.4, "LAK": -28.2, "HSE06": -27.5}, "η": {"r²SCAN": 0.66, "LAK": 0.61, "HSE06": 0.63}}, {"nucleus": "⁷¹Ga of atom 39", "is": "a metal with a share of the trapped electrons", "neighbours": "O at 1.90, 1.90 and 1.94 Å; H at 2.13 Å; nearest metal Ga at 2.41 Å", "from_the_defect_Å": 1.68, "in_the_perfect_film": "O at 1.82, 1.85, 1.87 and 1.87 Å; nearest metal Ga at 3.08 Å", "moved_from_there_Å": 0.27, "s_electrons_gained_in_r²SCAN": 0.09, "in_the_perfect_film_in_r²SCAN": {"C_Q_MHz": -14.3, "η": 0.48}, "C_Q_MHz": {"r²SCAN": -22.4, "LAK": -24.0, "HSE06": -23.5}, "η": {"r²SCAN": 0.56, "LAK": 0.52, "HSE06": 0.55}}], "other_atoms_within_4_Å": {"columns": "the atom (and its neighbours), its distance from the defect in Å, C_Q in MHz in the perfect film in r²SCAN, the same here in r²SCAN, LAK and HSE06, and η here in r²SCAN", "rows": ["O 159 (Ga4, was Ga3) 2.11 4.89 3.42 3.21 3.47 0.29", "O 132 (Ga3) 2.32 5.85 6.46 6.13 6.63 0.76", "O 80 (Ga3) 2.52 4.54 4.69 4.48 4.77 0.33", "O 158 (Ga3) 2.61 4.79 -4.86 -4.66 -4.99 0.79", "O 128 (Ga3) 2.80 5.09 3.58 3.39 3.72 0.71", "O 89 (Ga3) 3.01 6.25 6.27 5.96 6.42 0.24", "O 77 (Ga3) 3.01 5.86 5.74 5.41 5.94 0.26", "O 112 (Ga3) 3.05 6.02 6.33 6.00 6.48 0.09", "Ga 34 (4 O) 3.05 19.2 -21.0 -21.1 -21.8 0.90", "Ga 23 (5 O) 3.06 12.8 -15.1 -15.2 -15.5 0.69", "O 149 (Ga3) 3.10 4.82 5.00 4.78 5.08 0.52", "Ga 24 (6 O) 3.18 18.4 15.5 15.8 15.9 0.88", "O 163 (Ga3) 3.22 3.86 4.02 3.72 4.17 0.67", "Ga 25 (5 O) 3.28 -15.0 -13.6 -13.6 -14.0 0.69", "O 106 (Ga3) 3.37 5.98 6.07 5.79 6.20 0.12", "O 133 (Ga3) 3.38 5.93 6.25 5.94 6.36 0.15", "Ga 37 (4 O) 3.45 9.6 10.0 10.0 10.1 0.78", "O 144 (Ga4) 3.52 -1.80 1.96 1.90 1.97 0.45", "Ga 2 (4 O) 3.58 13.6 10.5 10.4 10.7 0.97", "Ga 43 (5 O) 3.71 -16.1 19.8 19.8 20.3 0.70", "O 126 (Ga3) 3.85 5.35 5.33 5.04 5.48 0.45", "Ga 0 (4 O) 3.87 20.1 -20.8 -21.0 -21.6 0.92", "Ga 9 (4 O) 3.91 14.8 14.1 14.2 14.8 0.97", "Ga 11 (6 O) 4.00 -22.6 19.8 20.1 20.4 0.86"]}, "run_times": ["r²SCAN ground state, with core levels and field gradients, in VASP, 2 runs (180 atoms): 826 to 1,113 s each on 16 vCPUs (AMD EPYC).", "LAK ground state, with core levels and field gradients, in VASP (180 atoms): 1,063 s on 16 vCPUs (AMD EPYC).", "HSE06 ground state, with core levels and field gradients, in VASP (180 atoms): 3,556 s on 16 vCPUs (AMD EPYC)."]}